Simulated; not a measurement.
{"formula": "CuAlO2", "space_group": "R-3m", "property": "point defect", "of": {"defect": "Al vacancy"}, "method": {"name": "HSE06 supercell at one k-point, with the atoms held where r²SCAN left them after a search in PBEsol, and corrected for its size", "program": "VASP 6.6.1, with our DFT code for the band gap and the permittivities, and pydefect 0.10.1 for the correction", "known_error": "This sort of defect wasn't checked systematically, but donors' levels deeper than 0.1 eV were 0.3 eV from measured ones on average, and anion vacancies' 0.5 eV."}, "notes": ["Charges from +1 to −3 were calculated, in a supercell of 80 atoms whose images lie 9.9 Å apart. There, at one mean-value k-point, away from Γ, VASP relaxed 23 defect structures with PBEsol, and then, with r²SCAN, the best at each charge that the defect held. A relaxation stops, often at its first step in the second functional, once it is predicted to gain under 4 meV more in the first or 8 meV in the second, and that gain is counted. One that runs out of steps may have up to 50 meV left. The size correction (after Kumagai and Oba) uses a static permittivity of 6.7 to 10.2 by axis.", "At a charge of −1 or above, the vacancy's holes can bond the anions around it in many ways. So further starting structures brought those anions together, or moved one towards the empty site. The most promising new structures, if any, were also relaxed in r²SCAN, and count where it finds them clearly lower. A still lower one isn't ruled out.", "Each charge's spin was chosen at a k-point that splits degenerate levels, and in PBEsol unless another came close there, so a higher one may be the true one.", "The remaining notes are on the crystal's structure and ground state.", "r²SCAN puts Cu's and Ag's filled d levels too high, so such a compound's gap is typically 0.8 to 1.5 eV too narrow, and can close."], "caution": "Some of these results are doubtful; see the notes after them.", "values": {"host_band_gap_eV": 3.48, "stable_charges": [0, -1, -2, -3], "further_charges_may_be_stable": true, "transition_levels": [{"charges": "0/-1", "above_valence_band_eV": null, "below_conduction_band_eV": null}, {"charges": "-1/-2", "above_valence_band_eV": null, "below_conduction_band_eV": null}, {"charges": "-2/-3", "above_valence_band_eV": null, "below_conduction_band_eV": null}]}, "structure": {"cell": {"a": 2.845, "c": 16.943}, "sites": [["Cu", "3a", 0, 0, 0], ["Al", "3b", 0, 0, 0.5], ["O", "6c", 0, 0, 0.1098]], "relaxed_in": "r²SCAN", "starting_structure": "a calculated one from the Materials Project"}, "ground_state": {"method": "r²SCAN", "program": "our DFT code", "energy_above_hull_meV_per_atom": 0, "magnetic_order": "none"}, "notes_on_the_results": {"notes": ["VASP then ran HSE06 on three of the defect's structures and on the perfect cell, with the atoms held. Those are the states that were stable in r²SCAN or might become so, and the hybrid hasn't tested any other charge. The valence-band top is the perfect cell's highest level, moved by r²SCAN's step from its k-point to the true top, and the gap of 3.5 eV is HSE06's by our DFT code.", "A carrier is widely spread in the hybrid. In so small a cell its exchange with itself and the size correction then make its level too deep, so that isn't settled. In our tests such acceptors came out 0.15 to 0.35 eV deeper than measured.", "As the Fermi level rises through the gap, the defect's charge goes from 0 to −1, then −2, then −3. (0/−1) isn't settled: at a charge of 0, a further hole may well be held like the one before it, but this method can't show by how much. (−1/−2) isn't settled, and came out 1.01 eV above the valence-band top and 2.47 eV below the conduction-band bottom. (−2/−3) isn't settled, and came out 1.22 eV above the valence-band top and 2.26 eV below the conduction-band bottom. It isn't known whether the defect can turn positive.", "Counting from the valence-band top, the study from r²SCAN's energies, in the same gap, has (0/−1) not settled; (−1/−2) at 0.54 eV; (−2/−3) at 0.92 eV.", "At a charge of −3, its 6 nearest O (at first 1.90 Å away) move about 0.2 Å outwards. At a charge of −2, with one unpaired electron and 52% of the atoms' spin on four Cu, its 6 nearest O (at first 1.90 Å away) move about 0.2 Å outwards. At a charge of −1, with two unpaired electrons, its 6 nearest O (at first 1.90 Å away) move about 0.2 Å outwards.", "At a charge of −1 and −2 a carrier has a wide orbital, which in so small a cell gains up to 0.17 eV too much by exchange with itself, so it may be bound that much less.", "The study in r²SCAN has these doubts, which the hybrid hasn't tested. With the Fermi level at the valence-band top, Cu on Al's site and a distant vacancy of Cu together cost 2.8 eV less, so there this vacancy may turn into such a pair.", "HSE06 often makes so wide a gap too narrow, by a few tenths of an eV or, in the widest, by over 2 eV, so levels may lie further from one edge or both than is given, and one just inside the true gap may be missed."]}, "run_times": {"this_property": ["Our DFT code, r²SCAN single point (4 atoms, 256 k-points): 4 s on 4 vCPUs (Intel Xeon).", "Our DFT code, HSE06 single point with band energies (4 atoms, 256 k-points, bands at 5 k-points): 23 s on 16 vCPUs (AMD EPYC).", "Our DFT code, r²SCAN single point with band energies (4 atoms, 500 k-points, bands at 4 k-points): 5 s on 4 vCPUs (AMD EPYC).", "Our DFT code, r²SCAN DFPT Γ-point phonons, permittivity and Born charges with their ground state (4 atoms, 400 k-points, further k-points of its own for the field's response): 13 s on 4 vCPUs (AMD EPYC).", "pydefect, finite-size charge corrections, 32 runs: 2 to 3 s each on 4 vCPUs, summing to 68 s.", "Its runs, timed or not, include those on the perfect crystal, and the semilocal search for the defect's structures."]}}